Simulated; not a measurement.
{"series": "on α-cristobalite SiO₂(101) with 4.9 single silanols per nm²: first SiCl₄ binds at O–H and loses Cl as HCl; then H₂O replaces the grafted group's Cl with OH, releasing HCl (three times); and in this step MCl₄ binds at the grafted group's O–H and loses Cl as HCl", "what_changes": "the central atom M", "about": "These values are gathered from the members' own records, and the series may have further members that aren't given here. A pair of members is compared in the methods that have both. The methods disagree on it if two put it in opposite orders, each by more than any stated margin, and it's otherwise too close to tell if one is within that margin. Signs are counted likewise. A percentage is null where the mean size is within the margin. Agreement between methods doesn't show that they're right.", "quantities": [{"quantity": "the barrier from the lowest earlier minimum on the surface to the saddle, in eV", "methods_and_checks": ["Plane-wave PAW DFT on slabs in VASP 6.6.1, with no zero-point terms. A learned potential proposed the structures, r²SCAN+rVV10 converged them, and any other method is a single point on those. This sort of step missed our check against measurements. Against 4 measured apparent activation energies, of silanes with silica's OH and of water with Al–CH₃, with zero-point terms added, r²SCAN+rVV10 was off by 0.27 eV on average (31% of their mean size), and too low in 2. On the same structures the error was 0.26 eV (30%) in HSE06-D3(BJ), 0.28 eV (33%) in rev-vdW-DF2, 0.48 eV (56%) in RPBE. Of 5 differences over 0.3 eV between those cases, r²SCAN+rVV10 had the right sign in 3, and was off by 0.45 eV (55%) on average. One reference was measured in supercritical CO₂, and one is our slope through two measured rates. No barrier of a metal precursor, or on a nitride, was checked. As a rough test of energies, one molecule's ligand exchanges in r²SCAN+rVV10 released this share of a whole cycle's measured heat, which includes the film's condensation: 72% for Al₂O₃. These checks, and any counts of repeated searches, are from calculations in our DFT code, another code. On our DFT code's structures for 81 cases, VASP's barriers and energies differed from that code's by a mean 0.016 eV in r²SCAN+rVV10 (1.4% of their mean size), by 0.009 eV or less in HSE06-D3(BJ) and RPBE (under 1%), and by 0.031 eV in rev-vdW-DF2 (3%). In the 38 quickest of 64 cases that were repeated whole, r²SCAN+rVV10's values differed by a median 0.013 eV (1%). But three of those searches ended with another path or site, and had values up to fourfold, or 1.5 eV, apart. RPBE has no dispersion term, so can put a state that dispersion binds, as it does a large adsorbed molecule, far too high. The methods' agreement is therefore also counted without it. A value “on a cluster” is a hybrid's on the slab, corrected to the named method on a cluster that is cut from it, and so isn't independent of that hybrid's."], "members": [{"member": "Si", "note": "Its own record lists a doubt.", "r²SCAN+rVV10": 0.85, "CCSD(T) on a cluster": 1.04, "HSE06-D3(BJ)": 0.92, "rev-vdW-DF2": 0.79, "RPBE": 1.0, "ωB97M-V on a cluster": 0.97}, {"member": "Zr", "r²SCAN+rVV10": 0.87, "HSE06-D3(BJ)": 0.89, "rev-vdW-DF2": 0.73, "RPBE": 0.5, "ωB97M-V on a cluster": 0.97}], "agreement": {"margin": 0.03, "all methods but CCSD(T) on a cluster and RPBE and ωB97M-V on a cluster": {"on_each_member's_sign": {"agree": 2, "disagree": 0}, "on_each_pair's_order": {"agree": 0, "disagree": 0, "too_close_to_tell": 1}}, "all methods": {"on_each_member's_sign": {"agree": 2, "disagree": 0}, "on_each_pair's_order": {"agree": 0, "disagree": 0, "too_close_to_tell": 1}}, "HSE06-D3(BJ) against r²SCAN+rVV10": {"on_each_member's_sign": {"agree": 2, "disagree": 0}, "on_each_pair's_order": {"agree": 0, "disagree": 0, "too_close_to_tell": 1}, "mean_difference": 0.045, "mean_absolute_difference_as_percent_of_the_mean_size": 5.2, "mean_absolute_difference_in_changes_between_members_as_percent_of_their_mean_size": null}, "rev-vdW-DF2 against r²SCAN+rVV10": {"on_each_member's_sign": {"agree": 2, "disagree": 0}, "on_each_pair's_order": {"agree": 0, "disagree": 0, "too_close_to_tell": 1}, "mean_difference": -0.1, "mean_absolute_difference_as_percent_of_the_mean_size": 11.6, "mean_absolute_difference_in_changes_between_members_as_percent_of_their_mean_size": null}, "RPBE against r²SCAN+rVV10": {"on_each_member's_sign": {"agree": 2, "disagree": 0}, "on_each_pair's_order": {"agree": 0, "disagree": 0, "too_close_to_tell": 1}, "mean_difference": -0.11, "mean_absolute_difference_as_percent_of_the_mean_size": 30.2, "mean_absolute_difference_in_changes_between_members_as_percent_of_their_mean_size": null}, "ωB97M-V on a cluster against r²SCAN+rVV10": {"on_each_member's_sign": {"agree": 2, "disagree": 0}, "on_each_pair's_order": {"agree": 0, "disagree": 0, "too_close_to_tell": 1}, "mean_difference": 0.11, "mean_absolute_difference_as_percent_of_the_mean_size": 12.8, "mean_absolute_difference_in_changes_between_members_as_percent_of_their_mean_size": null}}}, {"quantity": "the largest rise on the whole way from the reactants to the products, any desorption included, in eV", "methods_and_checks": ["Plane-wave PAW DFT on slabs in VASP 6.6.1, with no zero-point terms. A learned potential proposed the structures, r²SCAN+rVV10 converged them, and any other method is a single point on those. This sort of step missed our check against measurements. Against 4 measured apparent activation energies, of silanes with silica's OH and of water with Al–CH₃, with zero-point terms added, r²SCAN+rVV10 was off by 0.27 eV on average (31% of their mean size), and too low in 2. On the same structures the error was 0.26 eV (30%) in HSE06-D3(BJ), 0.28 eV (33%) in rev-vdW-DF2, 0.48 eV (56%) in RPBE. Of 5 differences over 0.3 eV between those cases, r²SCAN+rVV10 had the right sign in 3, and was off by 0.45 eV (55%) on average. One reference was measured in supercritical CO₂, and one is our slope through two measured rates. No barrier of a metal precursor, or on a nitride, was checked. As a rough test of energies, one molecule's ligand exchanges in r²SCAN+rVV10 released this share of a whole cycle's measured heat, which includes the film's condensation: 72% for Al₂O₃. These checks, and any counts of repeated searches, are from calculations in our DFT code, another code. On our DFT code's structures for 81 cases, VASP's barriers and energies differed from that code's by a mean 0.016 eV in r²SCAN+rVV10 (1.4% of their mean size), by 0.009 eV or less in HSE06-D3(BJ) and RPBE (under 1%), and by 0.031 eV in rev-vdW-DF2 (3%). In the 38 quickest of 64 cases that were repeated whole, r²SCAN+rVV10's values differed by a median 0.013 eV (1%). But three of those searches ended with another path or site, and had values up to fourfold, or 1.5 eV, apart. RPBE has no dispersion term, so can put a state that dispersion binds, as it does a large adsorbed molecule, far too high. The methods' agreement is therefore also counted without it. A value “on a cluster” is a hybrid's on the slab, corrected to the named method on a cluster that is cut from it, and so isn't independent of that hybrid's."], "members": [{"member": "Si", "note": "Its own record lists a doubt.", "r²SCAN+rVV10": 0.85, "CCSD(T) on a cluster": 1.04, "HSE06-D3(BJ)": 0.92, "rev-vdW-DF2": 0.79, "RPBE": 1.28, "ωB97M-V on a cluster": 0.97}, {"member": "Zr", "r²SCAN+rVV10": 0.91, "HSE06-D3(BJ)": 0.89, "rev-vdW-DF2": 0.75, "RPBE": 0.51, "ωB97M-V on a cluster": 0.97}], "agreement": {"margin": 0.03, "all methods but CCSD(T) on a cluster and RPBE and ωB97M-V on a cluster": {"on_each_member's_sign": {"agree": 2, "disagree": 0}, "on_each_pair's_order": {"agree": 0, "disagree": 1}}, "all methods": {"on_each_member's_sign": {"agree": 2, "disagree": 0}, "on_each_pair's_order": {"agree": 0, "disagree": 1}}, "HSE06-D3(BJ) against r²SCAN+rVV10": {"on_each_member's_sign": {"agree": 2, "disagree": 0}, "on_each_pair's_order": {"agree": 0, "disagree": 0, "too_close_to_tell": 1}, "mean_difference": 0.025, "mean_absolute_difference_as_percent_of_the_mean_size": 5.1, "mean_absolute_difference_in_changes_between_members_as_percent_of_their_mean_size": 150.0}, "rev-vdW-DF2 against r²SCAN+rVV10": {"on_each_member's_sign": {"agree": 2, "disagree": 0}, "on_each_pair's_order": {"agree": 0, "disagree": 1}, "mean_difference": -0.11, "mean_absolute_difference_as_percent_of_the_mean_size": 12.5, "mean_absolute_difference_in_changes_between_members_as_percent_of_their_mean_size": 166.7}, "RPBE against r²SCAN+rVV10": {"on_each_member's_sign": {"agree": 2, "disagree": 0}, "on_each_pair's_order": {"agree": 0, "disagree": 1}, "mean_difference": 0.015, "mean_absolute_difference_as_percent_of_the_mean_size": 47.2, "mean_absolute_difference_in_changes_between_members_as_percent_of_their_mean_size": 1383.3}, "ωB97M-V on a cluster against r²SCAN+rVV10": {"on_each_member's_sign": {"agree": 2, "disagree": 0}, "on_each_pair's_order": {"agree": 0, "disagree": 0, "too_close_to_tell": 1}, "mean_difference": 0.09, "mean_absolute_difference_as_percent_of_the_mean_size": 10.2, "mean_absolute_difference_in_changes_between_members_as_percent_of_their_mean_size": 100.0}}}, {"quantity": "the saddle's energy from the gas, in eV", "methods_and_checks": ["Plane-wave PAW DFT on slabs in VASP 6.6.1, with no zero-point terms. A learned potential proposed the structures, r²SCAN+rVV10 converged them, and any other method is a single point on those. This sort of step missed our check against measurements. Against 4 measured apparent activation energies, of silanes with silica's OH and of water with Al–CH₃, with zero-point terms added, r²SCAN+rVV10 was off by 0.27 eV on average (31% of their mean size), and too low in 2. On the same structures the error was 0.26 eV (30%) in HSE06-D3(BJ), 0.28 eV (33%) in rev-vdW-DF2, 0.48 eV (56%) in RPBE. Of 5 differences over 0.3 eV between those cases, r²SCAN+rVV10 had the right sign in 3, and was off by 0.45 eV (55%) on average. One reference was measured in supercritical CO₂, and one is our slope through two measured rates. No barrier of a metal precursor, or on a nitride, was checked. As a rough test of energies, one molecule's ligand exchanges in r²SCAN+rVV10 released this share of a whole cycle's measured heat, which includes the film's condensation: 72% for Al₂O₃. These checks, and any counts of repeated searches, are from calculations in our DFT code, another code. On our DFT code's structures for 81 cases, VASP's barriers and energies differed from that code's by a mean 0.016 eV in r²SCAN+rVV10 (1.4% of their mean size), by 0.009 eV or less in HSE06-D3(BJ) and RPBE (under 1%), and by 0.031 eV in rev-vdW-DF2 (3%). In the 38 quickest of 64 cases that were repeated whole, r²SCAN+rVV10's values differed by a median 0.013 eV (1%). But three of those searches ended with another path or site, and had values up to fourfold, or 1.5 eV, apart. RPBE has no dispersion term, so can put a state that dispersion binds, as it does a large adsorbed molecule, far too high. The methods' agreement is therefore also counted without it. A value “on a cluster” is a hybrid's on the slab, corrected to the named method on a cluster that is cut from it, and so isn't independent of that hybrid's."], "members": [{"member": "Si", "note": "Its own record lists a doubt.", "r²SCAN+rVV10": 0.39, "CCSD(T) on a cluster": 0.54, "HSE06-D3(BJ)": 0.38, "rev-vdW-DF2": 0.38, "RPBE": 1.28, "ωB97M-V on a cluster": 0.46}, {"member": "Zr", "r²SCAN+rVV10": -0.59, "HSE06-D3(BJ)": -0.61, "rev-vdW-DF2": -0.49, "RPBE": 0.51, "ωB97M-V on a cluster": -0.69}], "agreement": {"margin": 0.03, "all methods but CCSD(T) on a cluster and RPBE and ωB97M-V on a cluster": {"on_each_member's_sign": {"agree": 2, "disagree": 0}, "on_each_pair's_order": {"agree": 1, "disagree": 0}}, "all methods": {"on_each_member's_sign": {"agree": 1, "disagree": 1}, "on_each_pair's_order": {"agree": 1, "disagree": 0}}, "HSE06-D3(BJ) against r²SCAN+rVV10": {"on_each_member's_sign": {"agree": 2, "disagree": 0}, "on_each_pair's_order": {"agree": 1, "disagree": 0}, "mean_difference": -0.015, "mean_absolute_difference_as_percent_of_the_mean_size": 3.1, "mean_absolute_difference_in_changes_between_members_as_percent_of_their_mean_size": 1.0}, "rev-vdW-DF2 against r²SCAN+rVV10": {"on_each_member's_sign": {"agree": 2, "disagree": 0}, "on_each_pair's_order": {"agree": 1, "disagree": 0}, "mean_difference": 0.045, "mean_absolute_difference_as_percent_of_the_mean_size": 11.2, "mean_absolute_difference_in_changes_between_members_as_percent_of_their_mean_size": 11.2}, "RPBE against r²SCAN+rVV10": {"on_each_member's_sign": {"agree": 1, "disagree": 1}, "on_each_pair's_order": {"agree": 1, "disagree": 0}, "mean_difference": 0.995, "mean_absolute_difference_as_percent_of_the_mean_size": 203.1, "mean_absolute_difference_in_changes_between_members_as_percent_of_their_mean_size": 21.4}, "ωB97M-V on a cluster against r²SCAN+rVV10": {"on_each_member's_sign": {"agree": 2, "disagree": 0}, "on_each_pair's_order": {"agree": 1, "disagree": 0}, "mean_difference": -0.015, "mean_absolute_difference_as_percent_of_the_mean_size": 17.3, "mean_absolute_difference_in_changes_between_members_as_percent_of_their_mean_size": 17.3}}}, {"quantity": "the adsorption energy, in eV", "methods_and_checks": ["Plane-wave PAW DFT on slabs in VASP 6.6.1, with no zero-point terms. A learned potential proposed the structures, r²SCAN+rVV10 converged them, and any other method is a single point on those. This sort of step missed our check against measurements. Against 4 measured apparent activation energies, of silanes with silica's OH and of water with Al–CH₃, with zero-point terms added, r²SCAN+rVV10 was off by 0.27 eV on average (31% of their mean size), and too low in 2. On the same structures the error was 0.26 eV (30%) in HSE06-D3(BJ), 0.28 eV (33%) in rev-vdW-DF2, 0.48 eV (56%) in RPBE. Of 5 differences over 0.3 eV between those cases, r²SCAN+rVV10 had the right sign in 3, and was off by 0.45 eV (55%) on average. One reference was measured in supercritical CO₂, and one is our slope through two measured rates. No barrier of a metal precursor, or on a nitride, was checked. As a rough test of energies, one molecule's ligand exchanges in r²SCAN+rVV10 released this share of a whole cycle's measured heat, which includes the film's condensation: 72% for Al₂O₃. These checks, and any counts of repeated searches, are from calculations in our DFT code, another code. On our DFT code's structures for 81 cases, VASP's barriers and energies differed from that code's by a mean 0.016 eV in r²SCAN+rVV10 (1.4% of their mean size), by 0.009 eV or less in HSE06-D3(BJ) and RPBE (under 1%), and by 0.031 eV in rev-vdW-DF2 (3%). In the 38 quickest of 64 cases that were repeated whole, r²SCAN+rVV10's values differed by a median 0.013 eV (1%). But three of those searches ended with another path or site, and had values up to fourfold, or 1.5 eV, apart. RPBE has no dispersion term, so can put a state that dispersion binds, as it does a large adsorbed molecule, far too high. The methods' agreement is therefore also counted without it. A value “on a cluster” is a hybrid's on the slab, corrected to the named method on a cluster that is cut from it, and so isn't independent of that hybrid's."], "members": [{"member": "Si", "note": "Its own record lists a doubt.", "r²SCAN+rVV10": -0.46, "CCSD(T) on a cluster": -0.5, "HSE06-D3(BJ)": -0.53, "rev-vdW-DF2": -0.42, "RPBE": 0.28, "ωB97M-V on a cluster": -0.51}, {"member": "Zr", "r²SCAN+rVV10": -1.46, "HSE06-D3(BJ)": -1.5, "rev-vdW-DF2": -1.22, "RPBE": 0.01, "ωB97M-V on a cluster": -1.66}], "agreement": {"margin": 0.03, "all methods but CCSD(T) on a cluster and RPBE and ωB97M-V on a cluster": {"on_each_member's_sign": {"agree": 2, "disagree": 0}, "on_each_pair's_order": {"agree": 1, "disagree": 0}}, "all methods": {"on_each_member's_sign": {"agree": 0, "disagree": 1, "too_close_to_tell": 1}, "on_each_pair's_order": {"agree": 1, "disagree": 0}}, "HSE06-D3(BJ) against r²SCAN+rVV10": {"on_each_member's_sign": {"agree": 2, "disagree": 0}, "on_each_pair's_order": {"agree": 1, "disagree": 0}, "mean_difference": -0.055, "mean_absolute_difference_as_percent_of_the_mean_size": 5.7, "mean_absolute_difference_in_changes_between_members_as_percent_of_their_mean_size": 3.0}, "rev-vdW-DF2 against r²SCAN+rVV10": {"on_each_member's_sign": {"agree": 2, "disagree": 0}, "on_each_pair's_order": {"agree": 1, "disagree": 0}, "mean_difference": 0.14, "mean_absolute_difference_as_percent_of_the_mean_size": 14.6, "mean_absolute_difference_in_changes_between_members_as_percent_of_their_mean_size": 20.0}, "RPBE against r²SCAN+rVV10": {"on_each_member's_sign": {"agree": 0, "disagree": 1, "too_close_to_tell": 1}, "on_each_pair's_order": {"agree": 1, "disagree": 0}, "mean_difference": 1.1, "mean_absolute_difference_as_percent_of_the_mean_size": 115.1, "mean_absolute_difference_in_changes_between_members_as_percent_of_their_mean_size": 73.0}, "ωB97M-V on a cluster against r²SCAN+rVV10": {"on_each_member's_sign": {"agree": 2, "disagree": 0}, "on_each_pair's_order": {"agree": 1, "disagree": 0}, "mean_difference": -0.125, "mean_absolute_difference_as_percent_of_the_mean_size": 13.0, "mean_absolute_difference_in_changes_between_members_as_percent_of_their_mean_size": 15.0}}}, {"quantity": "the reaction energy, in eV", "methods_and_checks": ["Plane-wave PAW DFT on slabs in VASP 6.6.1, with no zero-point terms. A learned potential proposed the structures, r²SCAN+rVV10 converged them, and any other method is a single point on those. This sort of step missed our check against measurements. Against 4 measured apparent activation energies, of silanes with silica's OH and of water with Al–CH₃, with zero-point terms added, r²SCAN+rVV10 was off by 0.27 eV on average (31% of their mean size), and too low in 2. On the same structures the error was 0.26 eV (30%) in HSE06-D3(BJ), 0.28 eV (33%) in rev-vdW-DF2, 0.48 eV (56%) in RPBE. Of 5 differences over 0.3 eV between those cases, r²SCAN+rVV10 had the right sign in 3, and was off by 0.45 eV (55%) on average. One reference was measured in supercritical CO₂, and one is our slope through two measured rates. No barrier of a metal precursor, or on a nitride, was checked. As a rough test of energies, one molecule's ligand exchanges in r²SCAN+rVV10 released this share of a whole cycle's measured heat, which includes the film's condensation: 72% for Al₂O₃. These checks, and any counts of repeated searches, are from calculations in our DFT code, another code. On our DFT code's structures for 81 cases, VASP's barriers and energies differed from that code's by a mean 0.016 eV in r²SCAN+rVV10 (1.4% of their mean size), by 0.009 eV or less in HSE06-D3(BJ) and RPBE (under 1%), and by 0.031 eV in rev-vdW-DF2 (3%). In the 38 quickest of 64 cases that were repeated whole, r²SCAN+rVV10's values differed by a median 0.013 eV (1%). But three of those searches ended with another path or site, and had values up to fourfold, or 1.5 eV, apart. RPBE has no dispersion term, so can put a state that dispersion binds, as it does a large adsorbed molecule, far too high. The methods' agreement is therefore also counted without it. A value “on a cluster” is a hybrid's on the slab, corrected to the named method on a cluster that is cut from it, and so isn't independent of that hybrid's."], "members": [{"member": "Si", "note": "Its own record lists a doubt.", "r²SCAN+rVV10": -0.6, "HSE06-D3(BJ)": -0.64, "rev-vdW-DF2": -0.53, "RPBE": 0.06}, {"member": "Zr", "r²SCAN+rVV10": -0.55, "HSE06-D3(BJ)": -0.65, "rev-vdW-DF2": -0.47, "RPBE": 0.12, "ωB97M-V on a cluster": -0.78}], "agreement": {"margin": 0.03, "all methods but RPBE and ωB97M-V on a cluster": {"on_each_member's_sign": {"agree": 2, "disagree": 0}, "on_each_pair's_order": {"agree": 0, "disagree": 0, "too_close_to_tell": 1}}, "all methods": {"on_each_member's_sign": {"agree": 0, "disagree": 2}, "on_each_pair's_order": {"agree": 0, "disagree": 0, "too_close_to_tell": 1}}, "HSE06-D3(BJ) against r²SCAN+rVV10": {"on_each_member's_sign": {"agree": 2, "disagree": 0}, "on_each_pair's_order": {"agree": 0, "disagree": 0, "too_close_to_tell": 1}, "mean_difference": -0.07, "mean_absolute_difference_as_percent_of_the_mean_size": 12.2, "mean_absolute_difference_in_changes_between_members_as_percent_of_their_mean_size": 120.0}, "rev-vdW-DF2 against r²SCAN+rVV10": {"on_each_member's_sign": {"agree": 2, "disagree": 0}, "on_each_pair's_order": {"agree": 1, "disagree": 0}, "mean_difference": 0.075, "mean_absolute_difference_as_percent_of_the_mean_size": 13.0, "mean_absolute_difference_in_changes_between_members_as_percent_of_their_mean_size": 20.0}, "RPBE against r²SCAN+rVV10": {"on_each_member's_sign": {"agree": 0, "disagree": 2}, "on_each_pair's_order": {"agree": 1, "disagree": 0}, "mean_difference": 0.665, "mean_absolute_difference_as_percent_of_the_mean_size": 115.7, "mean_absolute_difference_in_changes_between_members_as_percent_of_their_mean_size": 20.0}}}]}